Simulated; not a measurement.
{"material": "amorphous SiO₂/largely crystalline HfO₂ with an oxide layer of 75% Rb and 25% Ge", "family": "dipole layers between amorphous silica and largely crystalline hafnia", "design": {"dopant": "Rb", "codopant": "Ge", "share": 25}, "added_cations_1e14_per_cm2": {"Ge": 1.81, "Rb": 5.44}, "method": "Learned potentials made this structure. NEP89 quenched the two films, and PET-MAD relaxed them, and then, with every mass set to 25 u, melted the middle of the stack at 5000 K, held it at 3200 K for 4.5 ps, cooled it to 1400 K in 9 ps and then to 100 K, and relaxed it. r²SCAN at 500 eV (PAW, Γ point, dipole correction) then relaxed it for up to 12 steps, towards 0.12 eV/Å. Atoms tagged 0 stayed where the potentials put them, and those tagged 2 moved as one body. The undoped stacks' and crystalline oxides' values were calculated beforehand in the DFT code, with the same PAW files. A threshold shift is the vacuum step of a blank, which is the same stack with a layer of HfO₂, less this stack's.", "check_against_measurements": "This method missed its check: for six elements, differences between mean shifts were 0.32 V off, where 0.25 was allowed and predicting no change gives 0.44. That supports a large change's direction, and not its size. The other quantities are unchecked. No measured shift was compared for Ge. No measured shift was compared for Rb.", "limits": "There is no silicon channel, gate metal or fixed charge, and the layer was put at the interface by hand. The potentials have no explicit long-range electrostatics. PET-MAD's energies favour large dipoles more than r²SCAN's do, so it probably exaggerates differences between layers. The slab's free faces can set its gap. The melt's height is fixed by an assumed volume for each oxide, which the added thickness mostly repeats.", "note": "This is one small glass. Its step scatters from glass to glass by 0.6 to 1.2 V, depending on the layer, so only the mean of many is a prediction. A state's shares are as the DFT code divides it among the atoms, and another division would give other shares.", "zero_of_the_shifts": "The blank only adds HfO₂ to HfO₂, which should shift nothing, yet its vacuum step lies 0.26 ± 0.05 V from that of the stack with no layer, for an unknown cause. So the zero of these shifts is unsure by about that much, and those from the blank were mostly more negative than the measured ones.", "threshold_shift_of_all_cells_V": {"mean": -1.638, "standard_error": 0.102, "cells": 123, "mean_from_the_stack_with_no_layer": -1.373}, "r2SCAN": {"vacuum_step_hafnia_less_silica_eV": 0.365, "slab_gap_eV": 3.707, "highest_filled_state_shares": {"O": 0.95, "Si": 0.04, "Hf": 0.0, "Rb": 0.01, "Ge": 0.0}, "lowest_empty_state_shares": {"O": 0.7, "Si": 0.21, "Hf": 0.02, "Rb": 0.07, "Ge": 0.0}, "threshold_shift_V": -2.289, "largest_force_left_eV_per_angstrom": 0.085, "dopants": {"Ge": {"effective_coordination_number": 4.27, "oxygen_bond_angstrom": 1.784, "share_of_its_oxygens_on_Si": 0.11, "share_of_its_oxygens_on_Hf": 0.89}, "Rb": {"effective_coordination_number": 5.57, "oxygen_bond_angstrom": 2.9, "share_of_its_oxygens_on_Si": 0.52, "share_of_its_oxygens_on_Hf": 0.58}}, "Si_O_Si_bridges": 45, "oxygens_on_one_Si": 6, "O_O_bonds": 0}, "structure_from_the_learned_potentials": {"cell_angstrom": [10.5, 10.5, 29.0], "elements": "O O O O O Si O Si O O O O Si O Si O Si O Si O O O O Si O Si Si Si O Si O O O Si O Si Si O Si Si O O Si O O Si O Si O O O O O O O Si Si O O O O Si O O O O O O Si O O Si O O O O Hf O Hf Hf Hf Hf O O O O O O O Hf O O O O O O Hf O Hf Hf O O O O O O Hf O O O O Hf O Hf O O O Hf O Hf O O O O Hf O O O O O Hf Hf Hf O O Hf Hf O O Hf O Hf Hf Hf O Rb O Rb Rb O Rb Rb O Ge O Rb O Ge O", "tags": "111010001010100110011111111010010001111111010010001100111010000001000010112111222221212221211121221211112122112121212222221122122212111112112112111111111111111", "positions_angstrom": [[4.284, 1.962, 10.079], [2.53, 7.652, 9.673], [4.016, 8.602, 11.698], [7.817, 4.798, 7.858], [9.774, 4.388, 12.66], [1.522, 1.25, 6.108], [5.402, 3.393, 7.601], [4.64, 0.647, 6.239], [0.977, 0.704, 14.974], [2.52, 8.545, 5.288], [3.745, 4.697, 9.565], [1.077, 5.396, 6.588], [4.497, 0.525, 9.359], [9.558, 6.74, 7.82], [8.636, 4.002, 6.702], [9.248, 1.121, 9.083], [2.696, 7.782, 11.272], [3.071, 0.876, 5.994], [10.462, 2.067, 8.461], [5.87, 9.845, 13.07], [9.857, 7.044, 12.15], [7.373, 6.713, 9.377], [4.672, 1.624, 12.726], [9.324, 5.539, 11.725], [9.338, 9.422, 11.118], [10.323, 8.589, 12.107], [5.499, 9.27, 11.636], [1.106, 8.886, 6.005], [7.669, 5.759, 11.861], [4.436, 5.568, 5.606], [0.708, 10.421, 5.545], [0.557, 2.648, 9.91], [4.964, 9.688, 5.605], [10.241, 6.297, 6.4], [1.336, 2.779, 5.502], [10.283, 0.448, 13.899], [3.941, 5.218, 11.066], [10.429, 1.3, 12.46], [3.793, 2.326, 11.614], [9.772, 10.112, 9.649], [2.855, 6.223, 11.737], [9.469, 5.314, 10.069], [2.011, 4.146, 6.134], [1.432, 8.509, 11.894], [1.316, 8.785, 7.632], [4.153, 4.334, 8.086], [2.279, 1.839, 11.733], [5.995, 3.208, 6.077], [0.04, 7.7, 5.622], [4.352, 5.691, 7.227], [9.437, 9.136, 8.515], [10.209, 9.339, 13.545], [7.597, 3.036, 5.971], [9.241, 5.176, 5.733], [3.142, 10.16, 9.229], [0.847, 1.512, 11.092], [6.766, 6.65, 10.874], [9.753, 3.099, 7.443], [6.641, 8.161, 11.369], [5.626, 4.54, 5.212], [3.855, 8.33, 7.526], [4.02, 8.399, 5.897], [4.667, 7.1, 5.161], [5.421, 1.825, 5.473], [1.115, 1.322, 7.653], [5.56, 10.231, 10.302], [2.792, 3.655, 7.488], [5.012, 0.698, 7.823], [2.661, 8.774, 8.549], [3.067, 4.83, 5.092], [3.984, 3.898, 11.959], [8.626, 5.834, 8.788], [5.515, 3.601, 16.001], [5.877, 3.473, 18.542], [2.228, 2.088, 23.906], [5.183, 8.523, 19.41], [3.972, 10.071, 19.728], [6.992, 0.674, 17.942], [7.478, 8.485, 23.479], [2.226, 5.899, 22.384], [0.477, 8.486, 23.482], [0.478, 3.235, 23.481], [7.478, 7.012, 22.091], [8.434, 2.839, 19.587], [0.477, 9.737, 21.897], [3.748, 1.598, 15.788], [0.478, 1.764, 22.092], [5.728, 7.34, 23.905], [0.478, 4.487, 21.899], [5.797, 5.129, 17.147], [9.225, 9.779, 23.853], [5.693, 5.77, 20.264], [1.096, 5.788, 17.614], [0.767, 0.132, 10.227], [9.226, 2.088, 23.905], [8.154, 9.338, 16.307], [3.978, 8.485, 23.483], [7.476, 1.763, 22.091], [2.32, 0.068, 16.334], [5.727, 5.899, 22.383], [9.182, 5.584, 20.232], [2.211, 0.504, 20.332], [0.6, 3.402, 18.906], [7.786, 8.355, 18.961], [2.227, 7.339, 23.908], [9.661, 7.045, 16.29], [5.726, 0.65, 22.381], [9.227, 7.338, 23.907], [5.683, 0.557, 20.305], [2.297, 5.837, 20.256], [3.975, 4.485, 21.9], [0.808, 9.571, 19.711], [7.477, 9.736, 21.896], [5.396, 1.926, 17.186], [3.975, 9.735, 21.898], [3.559, 9.676, 15.004], [2.225, 9.78, 23.856], [2.226, 0.65, 22.382], [0.478, 7.013, 22.092], [9.227, 0.65, 22.38], [5.727, 2.089, 23.906], [5.726, 4.531, 23.858], [6.412, 6.801, 16.139], [9.329, 0.246, 20.026], [7.477, 3.235, 23.482], [3.977, 1.763, 22.093], [1.719, 8.568, 16.561], [3.977, 7.012, 22.095], [7.475, 4.486, 21.898], [2.224, 4.53, 23.858], [7.418, 4.489, 19.766], [9.227, 5.9, 22.383], [7.352, 10.08, 19.634], [2.589, 8.52, 19.588], [7.62, 5.517, 18.021], [4.802, 0.546, 14.375], [4.07, 6.868, 19.613], [9.227, 4.528, 23.855], [6.394, 1.014, 15.555], [9.875, 1.86, 18.691], [5.728, 9.781, 23.855], [0.528, 5.282, 19.49], [7.945, 7.513, 17.208], [3.977, 3.235, 23.483], [4.16, 5.982, 17.87], [3.299, 3.136, 19.683], [5.31, 6.023, 10.988], [7.247, 8.855, 7.387], [7.738, 7.935, 13.942], [0.045, 7.888, 18.861], [7.715, 2.445, 12.322], [10.304, 4.062, 15.36], [3.904, 0.604, 17.997], [8.062, 0.56, 16.165], [8.825, 0.856, 14.487], [3.498, 6.993, 15.055], [0.829, 0.293, 18.095], [0.596, 7.429, 17.232], [9.109, 1.81, 16.881]]}, "structure_after_r2SCAN": {"cell_angstrom": [10.5, 10.5, 29.0], "elements": "O O O O O Si O Si O O O O Si O Si O Si O Si O O O O Si O Si Si Si O Si O O O Si O Si Si O Si Si O O Si O O Si O Si O O O O O O O Si Si O O O O Si O O O O O O Si O O Si O O O O Hf O Hf Hf Hf Hf O O O O O O O Hf O O O O O O Hf O Hf Hf O O O O O O Hf O O O O Hf O Hf O O O Hf O Hf O O O O Hf O O O O O Hf Hf Hf O O Hf Hf O O Hf O Hf Hf Hf O Rb O Rb Rb O Rb Rb O Ge O Rb O Ge O", "tags": "111010001010100110011111111010010001111111010010001100111010000001000010112111222221212221211121221211112122112121212222221122122212111112112112111111111111111", "positions_angstrom": [[4.198, 1.986, 10.014], [2.523, 7.642, 9.658], [4.03, 8.609, 11.65], [7.817, 4.798, 7.858], [9.88, 4.365, 12.594], [1.522, 1.25, 6.108], [5.402, 3.393, 7.601], [4.64, 0.647, 6.239], [0.901, 0.797, 14.827], [2.52, 8.545, 5.288], [3.802, 4.764, 9.56], [1.077, 5.396, 6.588], [4.478, 0.537, 9.35], [9.558, 6.74, 7.82], [8.636, 4.002, 6.702], [9.233, 1.147, 9.08], [2.703, 7.803, 11.254], [3.071, 0.876, 5.994], [10.462, 2.067, 8.461], [5.871, 9.844, 13.045], [9.967, 7.028, 12.13], [7.337, 6.646, 9.4], [4.677, 1.601, 12.594], [9.406, 5.541, 11.705], [9.353, 9.287, 10.941], [10.345, 8.592, 12.029], [5.508, 9.281, 11.613], [1.106, 8.886, 6.005], [7.762, 5.786, 11.889], [4.436, 5.568, 5.606], [0.708, 10.421, 5.545], [0.579, 2.655, 9.883], [4.964, 9.688, 5.605], [10.241, 6.297, 6.4], [1.336, 2.779, 5.502], [10.193, 0.494, 13.796], [3.924, 5.207, 11.096], [10.311, 1.309, 12.338], [3.706, 2.292, 11.564], [9.753, 10.104, 9.536], [2.86, 6.253, 11.731], [9.501, 5.332, 10.046], [2.011, 4.146, 6.134], [1.462, 8.574, 11.865], [1.316, 8.785, 7.632], [4.153, 4.334, 8.086], [2.231, 1.705, 11.719], [5.995, 3.208, 6.077], [0.04, 7.7, 5.622], [4.352, 5.691, 7.227], [9.404, 9.24, 8.312], [10.147, 9.387, 13.425], [7.597, 3.036, 5.971], [9.241, 5.176, 5.733], [3.134, 10.156, 9.224], [0.793, 1.485, 11.038], [6.775, 6.602, 10.921], [9.753, 3.099, 7.443], [6.609, 8.14, 11.308], [5.626, 4.54, 5.212], [3.855, 8.33, 7.526], [4.02, 8.399, 5.897], [4.667, 7.1, 5.161], [5.421, 1.825, 5.473], [1.115, 1.322, 7.653], [5.555, 10.255, 10.282], [2.792, 3.655, 7.488], [5.012, 0.698, 7.823], [2.661, 8.774, 8.549], [3.067, 4.83, 5.092], [3.776, 3.863, 11.937], [8.626, 5.834, 8.788], [5.407, 3.759, 15.844], [5.754, 3.618, 18.386], [2.097, 2.258, 23.729], [5.014, 8.668, 19.172], [3.835, 10.215, 19.563], [6.913, 0.852, 17.777], [7.347, 8.656, 23.302], [2.095, 6.07, 22.206], [0.346, 8.657, 23.304], [0.347, 3.406, 23.304], [7.347, 7.183, 21.914], [8.334, 3.003, 19.397], [0.346, 9.908, 21.719], [3.659, 1.714, 15.586], [0.347, 1.935, 21.914], [5.597, 7.511, 23.728], [0.347, 4.658, 21.721], [5.679, 5.281, 17.007], [9.094, 9.95, 23.675], [5.56, 5.935, 20.079], [0.966, 5.947, 17.464], [0.736, 0.117, 10.142], [9.095, 2.258, 23.728], [8.043, 9.471, 16.212], [3.847, 8.656, 23.305], [7.345, 1.933, 21.914], [2.231, 0.177, 16.225], [5.596, 6.07, 22.206], [9.056, 5.747, 20.057], [2.077, 0.676, 20.147], [0.503, 3.546, 18.718], [7.633, 8.512, 18.867], [2.096, 7.509, 23.73], [9.515, 7.183, 16.126], [5.595, 0.82, 22.203], [9.096, 7.509, 23.729], [5.544, 0.713, 20.121], [2.158, 5.988, 20.08], [3.844, 4.656, 21.723], [0.675, 9.731, 19.549], [7.346, 9.907, 21.718], [5.294, 2.087, 17.035], [3.844, 9.906, 21.72], [3.507, 9.734, 14.947], [2.094, 9.951, 23.678], [2.095, 0.821, 22.204], [0.346, 7.184, 21.915], [9.096, 0.821, 22.203], [5.596, 2.26, 23.728], [5.595, 4.702, 23.68], [6.283, 6.979, 16.039], [9.218, 0.418, 19.846], [7.346, 3.405, 23.304], [3.846, 1.934, 21.915], [1.594, 8.691, 16.395], [3.846, 7.182, 21.918], [7.344, 4.657, 21.721], [2.093, 4.701, 23.681], [7.304, 4.641, 19.609], [9.096, 6.07, 22.205], [7.236, 10.248, 19.492], [2.429, 8.674, 19.448], [7.508, 5.661, 17.87], [4.742, 0.582, 14.292], [3.928, 7.014, 19.435], [9.096, 4.699, 23.677], [6.325, 1.183, 15.401], [9.773, 2.014, 18.519], [5.597, 9.951, 23.677], [0.397, 5.413, 19.333], [7.827, 7.65, 17.125], [3.846, 3.405, 23.305], [4.019, 6.116, 17.702], [3.187, 3.3, 19.513], [5.371, 5.879, 11.17], [7.089, 8.801, 7.526], [7.766, 7.978, 13.898], [-0.13, 8.086, 18.661], [7.606, 2.638, 12.504], [10.54, 4.072, 15.266], [3.787, 0.756, 17.82], [7.962, 0.69, 16.055], [8.736, 0.891, 14.367], [3.416, 7.09, 14.982], [0.733, 0.441, 17.906], [0.447, 7.577, 17.064], [9.03, 1.965, 16.702]]}, "run_times": ["melt and quench of 2 cells with the learned potential PET-MAD, 64 runs (159 atoms): 2,054 to 6,371 s each on 4 vCPUs (AMD EPYC, Intel Xeon).", "r²SCAN relaxation, 125 runs (159 atoms): 105 to 773 s each on 16 vCPUs (AMD EPYC, Intel Xeon).", "HSE06 single point, 4 runs (159 atoms): 440 to 1,208 s each on 16 vCPUs (AMD EPYC, Intel Xeon)."]}